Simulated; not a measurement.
{"formula": "Ac2PH2Br", "space_group": "P-3m1", "property": "effective masses", "method": {"name": "r²SCAN without spin–orbit coupling or phonons, as the bare bands' conductivity masses, averaged over each edge's carriers at 300 K", "program": "The DFT code and BoltzTraP2 26.3.1", "known_error": "In our tests against HSE06 with spin–orbit coupling, r²SCAN's mean masses were 8% off for the electrons of 12 semiconductors and 13% off for the holes of nine, which were mostly too light."}, "notes": ["A carrier's mass is the harmonic mean over directions.", "The distance to the next band is the least at one k-point, among the states within 0.1 eV of the edge.", "Values are capped at 50 mₑ. A heavier mass is only rough, and the interpolation's noise can make it far too light.", "The remaining notes are on the crystal's structure and ground state.", "The gap in r²SCAN is typically 20 to 30% too narrow, by our tests."], "values": {"electron_mass_mₑ": 0.41, "electron_masses_by_direction_mₑ": {"in the ab plane": 0.38, "along c": 0.47}, "electron_density_of_states_mass_mₑ": 0.4, "effective_density_of_conduction_states_at_300_K_per_cm3": 6.4e+18, "conduction_bottom_at": "Γ", "distance_to_the_next_conduction_band_eV": 0.78, "hole_mass_mₑ": 0.56, "hole_masses_by_direction_mₑ": {"in the ab plane": 0.37, "along c": "over 50"}, "hole_density_of_states_mass_mₑ": 1.1, "effective_density_of_valence_states_at_300_K_per_cm3": 3.1e+19, "valence_top_at": "Γ", "distance_to_the_next_valence_band_eV": 0.34}, "structure": {"cell": {"a": 4.297, "c": 8.459}, "sites": [["Ac", "2d", "1/3", "2/3", 0.2192], ["P", "1a", 0, 0, 0], ["H", "2d", "1/3", "2/3", 0.7427], ["Br", "1b", 0, 0, 0.5]], "relaxed_in": "r²SCAN", "starting_structure": "a calculated one from the Alexandria database"}, "ground_state": {"method": "r²SCAN", "program": "dft", "energy_above_hull_meV_per_atom": 0, "magnetic_order": "none"}, "notes_on_the_results": {"notes": ["Holes, whose edge lies at Γ: 0.37 mₑ in the ab plane and 67 along c, with a harmonic mean of 0.56. Their density-of-states mass, with all bands and valleys, is 1.15 mₑ. At the edge's own wavevector, the next band lies 0.46 eV lower. Among the states within 0.1 eV of the edge, that vertical distance falls to about 0.34 eV."]}, "run_times": {"this_property": ["r²SCAN single point with band energies, 4 runs (6 atoms, 81 k-points): from 10 s (bands at 65 k-points) to 25 s (bands at 216 k-points) on 4 vCPUs (Intel Xeon), summing to 72 s.", "r²SCAN single point with band energies, 2 runs (6 atoms, 81 k-points, bands at 320 k-points): 8 to 13 s each on 16 vCPUs (Intel Xeon).", "BoltzTraP2, band interpolation and Boltzmann transport (6 atoms, 4 bands, 562 irreducible k-points): 33 s on 4 vCPUs (AMD EPYC).", "Together these used 13 vCPU-minutes."]}}